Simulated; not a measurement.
{"formula": "Nb2FeIn", "space_group": "P4/mmm", "property": "magnetic moments under pressure", "method": {"name": "r²SCAN, from cells of slightly less and more volume with the shape and atoms relaxed, at 0 K", "program": "dft", "known_error": "In our tests of r²SCAN on three strongly magnetic metals, the net moment's fall with pressure was within 12% of the measured one in two of them, but three times too small in YFe₂, and in 29 crystals whose d ln m/d ln V was 1 or more, another meta-GGA found no magnetic order in half, and typically differed by a factor of two in the rest."}, "notes": ["The remaining notes are on the crystal's structure and ground state.", "r²SCAN puts the magnetic metals Cr, Fe and Co too low in energy beside many of their compounds, so one that has been made can seem unstable, most of all where that element is among its competing phases.", "r²SCAN can give a metal moments that are too large, or that the real one lacks, and can choose the wrong order."], "caution": "The crystal's structure or ground state is in some doubt; see the notes after the results.", "structure": {"cell": {"a": 2.96, "c": 7.802}, "sites": [["Nb", "2g", 0, 0, 0.2061], ["Fe", "1c", 0.5, 0.5, 0], ["In", "1d", 0.5, 0.5, 0.5]], "relaxed_in": "r²SCAN", "starting_structure": "a calculated one from the Alexandria database"}, "values": {"log_moment_slope_with_log_volume": 1.49, "hydrostatic_bulk_modulus_GPa": 147}, "ground_state": {"method": "r²SCAN", "program": "dft", "energy_above_hull_meV_per_atom": 71, "magnetic_order": "antiferromagnetic"}, "notes_on_the_results": {"notes": ["With 2% less and more volume (steps of 0.02 in ln V), and the shape and atoms relaxed, in the same magnetic order, the pressure changes by +3.07 and −2.80 GPa, which is a bulk modulus of 147 GPa. Each 1% of volume changes a by 0.33% and c by 0.35%.", "The integral of the spin density's size, which is 0.60 μB per atom, changes by −2.98% when squeezed and by +2.99% when stretched, so d ln m/d ln V is 1.49.", "The remaining notes are on the crystal's structure and ground state.", "In its magnetic order, a distortion strains the crystal by up to 0.7%, which is averaged out in the structure that is given."]}, "run_times": {"this_property": ["r²SCAN relaxation in a fixed cell, 6 runs (8 atoms, 650 k-points, spin-polarised): from 16 s to 45 s (both of those: 3 steps) on 16 vCPUs, summing to 2.9 min."]}}